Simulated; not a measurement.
{"formula": "PbO2", "space_group": "Pbcn", "property": "point defect", "of": {"defect": "Mn on Pb's site"}, "method": {"name": "r²SCAN supercell at one k-point, searched from several starting structures in PBEsol, corrected for its size, and set against HSE06's band edges", "program": "VASP 6.6.1, with our DFT code for the band edges and the permittivity, and pydefect 0.10.1 for the correction", "known_error": "Twenty-nine levels of Ti to Cu, nearly all in tetrahedral semiconductors, were 0.2 eV from measured ones on average, but both in gaps of over 3.5 eV were 0.8 too high; formation energies were 0.5 eV off for Schottky and Frenkel pairs, nearly all in halides, and a like calculation of neutral oxygen vacancies was 0.8 eV off; those tests had no host whose gap r²SCAN closes."}, "notes": ["Charges from +4 to −1 were calculated, in a supercell of 48 atoms whose images lie 9.5 Å apart. There, at one mean-value k-point, away from Γ, VASP relaxed 31 defect structures with PBEsol, and then, with r²SCAN, the best at each charge that the defect held. A relaxation stops, often at its first step in the second functional, once it is predicted to gain under 4 meV more in the first or 8 meV in the second, and that gain is counted. One that runs out of steps may have up to 50 meV left. The size correction (after Kumagai and Oba) uses a static permittivity of 18 to 23 by axis, from our DFT code's perturbation theory with r²SCAN. That functional gives this crystal next to no gap, so the permittivity is a rough one, from a coarse k-mesh that avoids the points of high symmetry, and with the response to a field in HSE06.", "Where Mn has a partly filled d or f shell, its levels are less sure, since r²SCAN misplaces such a shell.", "Only the nearest neighbours are listed, so longer bonds may be left out.", "The values leave out spin–orbit coupling."], "caution": "Some of these results are doubtful; see the notes after them.", "structure": {"cell": {"a": 5.044, "b": 5.949, "c": 5.479}, "sites": [["Pb", "4c", 0, 0.179, 0.25], ["O", "8d", 0.2325, 0.0958, 0.5722]], "relaxed_in": "r²SCAN", "starting_structure": "a measured one from the Crystallography Open Database"}, "values": {"host_band_gap_eV": 0.2, "stable_charges": null, "transition_levels": null, "formation_energy_with_fermi_level_at_valence_band_top_eV": {"+1": null}, "formation_energy_with_fermi_level_in_mid_gap_eV": null, "growth_for_these_energies": {"chemical_potentials_from_elements_at_0_K_eV": {"Mn": -5.71, "Pb": -2.39}, "in_equilibrium_with": ["solid Pb₃O₄ from the Materials Project", "solid PbMnO₃ from Alexandria"]}}, "ground_state": {"method": "r²SCAN", "program": "our DFT code", "energy_above_hull_meV_per_atom": 0, "magnetic_order": "none"}, "notes_on_the_results": {"notes": ["Aligned by the mean electrostatic potential, HSE06's valence-band top lies 0.69 eV below r²SCAN's, and its conduction-band bottom 0.46 eV below r²SCAN's, whose bands overlap by 0.03 eV with the supercell's settings. Since its bands meet or nearly do, r²SCAN's edges needn't be the same states as HSE06's, so whatever rests on them is rough. Unless it is said below, a deep level stays put while those edges move, so its depth changes by that edge's shift.", "It isn't known whether the defect can turn negative.", "At a charge of +3, it has 6 O at 1.65 to 2.11 Å, where Pb had 6 O at 2.14 to 2.24 Å.", "By these energies the crystal can't form from O₂ at 1000 K and 1 bar (−1.10 eV for O), so the growth that needs the least of that gas is taken, whether or not it is the best.", "These further numbers aren't settled. By r²SCAN's own states, at +4, +3, +2, +1 and 0, (+2/+1) lies 0.76 eV inside the conduction band, and (+1/0) lies 0.85 eV inside the conduction band.", "Whether a charge more negative than +1 is stable isn't known, since that turns on an energy that this method can't give.", "These numbers aren't settled, and are only for information. The charges that came out stable are +1 and 0. With the Fermi level at the valence-band top, the formation energy came out at −2.55 eV or less at a charge of +1 and −2.48 eV or less at 0. A bound isn't a run's energy, but that of the next charge with a weakly bound carrier added. In mid-gap the formation energy came out at −2.48 eV or less.", "With the Fermi level at the valence-band top, the formation energy is −2.41 eV at a charge of +4. By these runs that charge is never stable, and in a larger cell the defect may not keep it.", "Another form of this crystal is 2 meV per atom lower, so this one may be unstable to a distortion that this supercell can't hold.", "The remaining notes are on the crystal's structure and ground state.", "The ground state's bands, in r²SCAN, touch or overlap only slightly, and that functional can close a real gap."]}, "run_times": {"this_property": ["Our DFT code, r²SCAN single point (12 atoms, 54 k-points): 4 s on 4 vCPUs (AMD EPYC 9R45).", "Our DFT code, HSE06 single point with band energies, 3 runs (12 atoms, 108 k-points, bands at 4 k-points): 75 to 94 s each on 16 vCPUs (AMD EPYC), summing to 4.3 min.", "Our DFT code, r²SCAN single point with band energies (12 atoms, 108 k-points, bands at 4 k-points): 5 s on 4 vCPUs (AMD EPYC 9R45).", "Our DFT code, r²SCAN DFPT permittivity and Born charges with their ground state, stopped by an error (12 atoms, 54 k-points): 2.1 min on 16 vCPUs (AMD EPYC).", "Our DFT code, HSE06 DFPT permittivity and Born charges with their ground state (12 atoms, 54 k-points): 6.7 min on 16 vCPUs (Intel Xeon 6975P-C).", "Our DFT code, r²SCAN DFPT Γ-point phonons with their ground state (12 atoms, 54 k-points): 12 min on 16 vCPUs (Intel Xeon).", "pydefect, finite-size charge corrections, 35 runs: 2 to 3 s each on 4 vCPUs (AMD EPYC), summing to 85 s.", "Its runs, timed or not, include those on the perfect crystal, and any on an element, but not those behind its hull of competing phases."]}}